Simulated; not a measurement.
{"formula": "SrCuRuO5", "space_group": "C2/c", "property": "orbital make-up of the electronic states", "method": {"name": "r²SCAN+U (U = 3 eV on Cu), with Löwdin's projections of the states", "program": "our DFT code", "known_error": "In our tests on eleven compounds of Cr to Ni, VASP's U, which acts on other orbitals than our DFT code's, gave the d states 1 to 9 points more of the valence edge, in one made the lowest empty state another band's, and moved the d states' centre up by up to 0.4 eV and the anion's p down by up to 0.6 in the five where those were compared, while another choice of orbitals often changes a share by 10 to 60% of itself."}, "notes": ["Our DFT code projects the states on free atoms' orbitals, made orthogonal by Löwdin's method, and our own script averages over energy, so counts and shares are approximate.", "A shell's centre is the mean energy of the middle 80% of its filled states, over all its element's atoms, and its marks are the means around their 10% and 90% points. Its count includes its share of the bonds, so a formally empty shell has one too.", "What a shell has below the lowest energy that is counted, as in the 2s bands of N, O and F, is left out, so its count can be short.", "Energies are from the Fermi level, and states are counted down to −12 eV. A shell may have gaps between its marks, so its centre is a mean and needn't be a level. Weight in a distant band can pull a mark far out, and the centre too.", "The U lowers the filled states of the shell that it acts on and raises the empty ones, so these figures depend on its size.", "Densities of states are of both spins, and are converged to about 5%, except beside narrow peaks and in dips. Those at the Fermi level are averaged over about 0.1 eV, so beside a steep edge they take in its tail.", "The rest of the states lies in shells that aren't named, such as most elements' outer s, or in no orbital, as between the atoms. Most metals' empty p shells aren't projected on, so their neighbours' counts and shares take in part of that weight.", "The empty d shell of Sr is projected on for the shares, and not for the counts.", "The d shell of Sr is wide enough to take in part of the neighbours' states, so its weight at the Fermi level can be too high.", "The remaining notes are on the crystal's structure and ground state.", "r²SCAN+U can choose the wrong magnetic order, or give one to a crystal that really has none."], "caution": "The crystal's structure or ground state is in some doubt; see the notes after the results.", "values": {"filled_shells": {"Cu 3d": {"electrons_per_atom": 9.2, "centre_eV": -3.89, "lower_mark_eV": -5.9, "upper_mark_eV": -1.5}, "Ru 4d": {"electrons_per_atom": 5.4, "centre_eV": -4.93, "lower_mark_eV": -7.0, "upper_mark_eV": -0.9}, "O 2p": {"electrons_per_atom": 4.9, "centre_eV": -3.2, "lower_mark_eV": -6.3, "upper_mark_eV": -1.0}}, "states_at_the_fermi_level_per_eV_per_atom": 0.42, "mean_states_per_eV_per_atom_in_ranges_from_the_fermi_level": {"−1.5 to 0 eV": 0.59, "−0.3 to 0 eV": 0.3, "0 to 0.3 eV": 0.34, "0 to 1.5 eV": 0.41}, "shares_at_the_fermi_level_percent": {"O 2p": 56, "Ru 4d": 31, "Cu 3d": 8, "Sr 4d": 1, "the rest": 3}, "states_at_the_fermi_level_per_eV_per_atom_of_its_element": {"Sr 4d": 0.048, "Cu 3d": 0.29, "Ru 4d": 1.06, "O 2p": 0.38}}, "structure": {"cell": {"a": 6.224, "b": 9.388, "c": 7.244, "beta": 108.33}, "sites": [["Sr", "4e", 0, 0.3342, 0.25], ["Cu", "4e", 0, 0.6817, 0.25], ["Ru", "4a", 0, 0, 0], ["O", "4e", 0, 0.0652, 0.25], ["O", "8f", 0.0794, 0.1908, 0.5847], ["O", "8f", 0.1897, 0.4514, 0.9405]], "relaxed_in": "r²SCAN+U (U = 3 eV on Cu)", "starting_structure": "a calculated one from the Alexandria database"}, "ground_state": {"method": "r²SCAN+U", "program": "our DFT code", "energy_above_hull_meV_per_atom": 95, "magnetic_order": "ferrimagnetic"}, "notes_on_the_results": {"notes": ["Within 1.5 eV of the Fermi level the density of states, per eV and atom and averaged over about 0.1 eV, is highest (1.02) at the lower end of that range. Within 1.5 eV of the Fermi level it is lowest (0.13) at the upper end of that range.", "The remaining notes are on the crystal's structure and ground state.", "The electrons with a U may settle in several states, and this is the lowest that a search found in this cell.", "The crystal comes out as a metal with its U, which suits insulators: a U favours moments, and an order of charges or orbitals that would open a gap can be missed.", "The ground state leaves out spin–orbit coupling, which is strong on Ru, and can change or remove the moments, and with them the order and any gap."]}, "run_times": {"this_property": ["Our DFT code, r²SCAN+U single point with density of states, 2 runs (16 atoms, 245 k-points, 1,690-point k-mesh for the density of states, spin-polarised): 2.0 to 2.2 min each on 16 vCPUs (AMD EPYC).", "Of these, the runs added for the analysis of the shells (methods run: r²SCAN+U) used 31 vCPU-minutes.", "Of these, the runs added for the analysis of the Fermi level (methods run: r²SCAN+U) used 35 vCPU-minutes.", "A calculation may also rest on runs that weren't added for it."]}}